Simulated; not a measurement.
{"title": "Selective deposition: the packing of a layer of thiophene on bare Cu(111)", "series": [{"series": "Selective deposition: a layer of thiophene on each surface", "what_changes": "the surface"}, {"series": "Selective deposition: a layer of each inhibitor on bare Cu(111)", "what_changes": "the inhibitor"}], "layer": "a layer of C₄H₃S from thiophene, held by C–Cu and S–Cu bonds", "equation": "thiophene → C₄H₃S* + ½ H₂", "notation": "A star marks what is bound to the surface.", "method": {"slab": "The slab was cut from the bulk crystal, with 4 atomic layers. The lowest 2 are held at the bulk's places. Its pattern was then repeated in a wider cell. For this record DFT relaxed all but the 54 held atoms of the slab's 108 (Cu₁₀₈), in a periodic cell of 13.08 by 13.08 Å at 120° (1.48 nm²) that is 25 Å high.", "dft": "Plane-wave PAW DFT, with a cutoff of 510 eV (around which the plane waves fade out), a 2×2 mesh of k-points shifted from Γ by 0.5 and 0.5 of a step, Gaussian smearing of 0.2 eV and a dipole correction. Each gas is one molecule in a box, at the same cutoff. Structures were converged on r²SCAN+rVV10's own forces, nearly always to 0.04 eV/Å, and to 0.1 unless a doubt says otherwise, by our optimiser, in which a learned potential only chooses the next point. Each energy is then a single point with a search for lower electronic states, magnetic ones included. The values in optB88-vdW, rev-vdW-DF2 and RPBE are such single points on r²SCAN+rVV10's structures, and not those methods' own minima or saddles. RPBE has no dispersion term, so can put a state that dispersion binds, as it does a large adsorbed molecule, far too high.", "form": "Its form is the product of a first reaction on the clean face: scission of one of its C–H bonds. The hydrogen that it leaves on the face is taken to go as H₂, with no barrier calculated. The fragment may well go on to lose more, which this layer leaves out.", "search": "Molecules were added one at a time, from 789 starts in all, which the potential PET-MAD (PET-MAD-S 1.6, learned from r²SCAN without spin), with D3(BJ) added, relaxed and ranked. The molecules could change their sites, and evenly spaced starts were tried too. The best were also annealed from 450 K with a second learned potential. At each listed coverage DFT took a few steps from the best few of each search, and relaxed the lowest. A lower packing may exist."}, "known_errors": ["This method's transition states missed our check against measurements: r²SCAN+rVV10 put 18 of 19, mostly of small molecules on silicon and metals, lower against the gas than experiments do, and was off by 0.38 eV on average (76% of their mean size, or 3.7 decades in a rate at 250 °C), and rev-vdW-DF2 by 0.30 eV (59%). A second check judged r²SCAN+rVV10's mean errors by pass marks that we fixed beforehand. Its measurements are mostly of small molecules, and its desorptions mostly of weakly bound ones, near 200 K. The 55 free-energy barriers to desorption from metals were 22% off, mostly too high, which passes, but is no better than guessing one value for all (rev-vdW-DF2 was 30% off, mostly too low, and misses). Without Au and Ag r²SCAN+rVV10's error is 32%, which would miss. The 31 on bare oxides and graphite were 18% off, which passes (rev-vdW-DF2 was 29% off, and misses). The 20 prefactors of desorption were 1.5 decades off, mostly too high, which only just passes, but is no better than guessing one value for all. The 16 free-energy barriers to a first reaction on metals were 26% off, mostly too low, which misses (rev-vdW-DF2 was 26% off, mostly too low, and misses). The 14 free-energy barriers to a layer's decomposition on metals were 51% off, mostly too high, which misses, and is no better than guessing one value for all (rev-vdW-DF2 was 50% off, and misses). The worst was four times too high, in a perfect layer that left its fragments no free site, and 3 more layers gave no value. The 10 chances that a precursor reacts at a collision were 4.2 decades off, too high in 8, which misses, and is no better than guessing one value for all (rev-vdW-DF2 was 4.0 decades off, too high in 8, and misses). About half of those references are our estimates from the dose that saturates a face, whereas the calculation is for its best site. The 12 chances that H₂ or CH₄ reacts at a collision with a metal were 1.6 decades off, too high in 12, which passes (rev-vdW-DF2 was 1.0 decades off, too high in 10, and passes). The 43 full layers' densities were 27% off, which misses. On metals the outcome was right for 42 of 43 molecules that react on heating, and 18 of 27 that leave whole, which misses. Another 5 of its slowest cases hadn't ended. No rate was checked for a precursor of Mo, Ru or Hf, on a native oxide, or for any precursor on a layer.", "Of 30 random early layers that were searched again, twice as hard and from another seed, 28 (nine on conductors) were compared in r²SCAN+rVV10, as the other two had since been given another form. The full layer's count changed in 10 (36%), by one molecule in seven and by two in three, so its density is rough. At the same coverage the mean energy of adding moved by 0.05 eV on average (4% of its mean size), either way. The first molecule's moved by over 0.1 eV in five, and by 0.69 eV (32%) at most.", "Every molecule takes one form, that of the first on the clean face, and counts only if it lies about as close to the face as that. Later reactions, such as further bonds to the face or cross-links, are left out, as are the barriers to adding each molecule. The cell holds a whole number of molecules, so the density comes in steps of 0.67 per nm². A real layer has disorder and gaps that so small a cell can't show.", "Energies are electronic ones, extrapolated to no smearing, with no zero-point, thermal or entropy terms and no spin–orbit coupling. They hold for this slab and coverage, and the slab's size wasn't varied for this case.", "These are calculated steps on ideal slabs, and no forecast of whether or where a film grows, even where the methods agree. A rule that we built on such steps called 22 of 50 published cases of selective deposition rightly (44%), where always saying “no selectivity” gets 25."], "coverages": {"about": "An energy of adding is the equation's, for each molecule that was added since the row before, and is negative where that is favourable. Heights are those of each molecule's top atom above the clean face's four highest heavy atoms. The hidden share and the widest opening (a circle's diameter) are of the molecules' van der Waals spheres, seen from straight above. The spacing is the mean distance to the nearest molecule's foot. Charges are Bader's, for each molecule's largest fragment. All but the energies are r²SCAN+rVV10's.", "in_order": [{"molecules": 0, "per_nm2": 0.0, "dipole_e_Å": 0.01, "work_function_eV": 4.94}, {"molecules": 1, "per_nm2": 0.7, "energy_of_adding_eV": {"r²SCAN+rVV10": -0.26, "rev-vdW-DF2": 0.07, "optB88-vdW": 0.07, "RPBE": 1.12}, "bonds_to_the_face": {"C–Cu": {"for_each_molecule": 3.0, "mean_Å": 2.18}, "S–Cu": {"for_each_molecule": 1.0, "mean_Å": 2.4}}, "heights_Å": [4.1], "spacing_Å": 13.1, "hidden_share": 0.18, "widest_opening_Å": 9.2, "charge_e": -0.41, "dipole_e_Å": 0.43, "work_function_eV": 4.43}, {"molecules": 2, "per_nm2": 1.3, "bonds_to_the_face": {"C–Cu": {"for_each_molecule": 2.0, "mean_Å": 2.08}, "S–Cu": {"for_each_molecule": 1.0, "mean_Å": 2.45}}, "heights_Å": [4.3, 4.4], "spacing_Å": 4.4, "hidden_share": 0.34, "widest_opening_Å": 6.9, "charge_e": -0.42, "dipole_e_Å": 0.75, "work_function_eV": 4.05}, {"molecules": 3, "per_nm2": 2.0, "bonds_to_the_face": {"C–Cu": {"for_each_molecule": 2.0, "mean_Å": 2.09}, "S–Cu": {"for_each_molecule": 1.0, "mean_Å": 2.47}}, "heights_Å": [4.4, 4.4, 4.4], "spacing_Å": 4.4, "hidden_share": 0.49, "widest_opening_Å": 5.2, "charge_e": -0.43, "dipole_e_Å": 0.99, "work_function_eV": 3.76}, {"molecules": 4, "per_nm2": 2.7, "bonds_to_the_face": {"C–Cu": {"for_each_molecule": 2.0, "mean_Å": 2.09}, "S–Cu": {"for_each_molecule": 1.0, "mean_Å": 2.48}}, "heights_Å": [4.3, 4.4, 4.4, 4.4], "spacing_Å": 4.4, "hidden_share": 0.66, "widest_opening_Å": 5.2, "charge_e": -0.45, "dipole_e_Å": 1.13, "work_function_eV": 3.58}, {"molecules": 5, "per_nm2": 3.4, "bonds_to_the_face": {"C–Cu": {"for_each_molecule": 2.0, "mean_Å": 2.09}, "S–Cu": {"for_each_molecule": 1.0, "mean_Å": 2.49}}, "heights_Å": [4.2, 4.3, 4.4, 4.5, 4.5], "spacing_Å": 4.7, "hidden_share": 0.84, "widest_opening_Å": 2.1, "charge_e": -0.47, "dipole_e_Å": 1.22, "work_function_eV": 3.46}, {"molecules": 6, "per_nm2": 4.0, "bonds_to_the_face": {"C–Cu": {"for_each_molecule": 2.0, "mean_Å": 2.11}, "S–Cu": {"for_each_molecule": 0.7, "mean_Å": 2.51}}, "heights_Å": [4.4, 4.4, 4.5, 4.6, 5.0, 5.1], "spacing_Å": 4.3, "hidden_share": 0.91, "widest_opening_Å": 1.3, "charge_e": -0.46, "dipole_e_Å": 1.34, "work_function_eV": 3.31}, {"molecules": 7, "per_nm2": 4.7, "is": "the full layer", "bonds_to_the_face": {"C–Cu": {"for_each_molecule": 2.0, "mean_Å": 2.07}, "S–Cu": {"for_each_molecule": 0.4, "mean_Å": 2.66}}, "heights_Å": [4.8, 4.9, 4.9, 5.0, 5.0, 5.0, 5.1], "spacing_Å": 3.9, "hidden_share": 0.95, "widest_opening_Å": 0.8, "charge_e": -0.44, "dipole_e_Å": 1.43, "work_function_eV": 3.19}, {"molecules": 8, "per_nm2": 5.4, "is": "one more than the full layer", "bonds_to_the_face": {"C–Cu": {"for_each_molecule": 1.8, "mean_Å": 2.07}, "S–Cu": {"for_each_molecule": 0.8, "mean_Å": 2.6}}, "heights_Å": [4.9, 5.0, 5.0, 5.0, 5.0, 5.2, 5.2, 5.3], "spacing_Å": 4.1, "hidden_share": 0.99, "widest_opening_Å": 0.3, "charge_e": -0.43, "dipole_e_Å": 1.35, "work_function_eV": 3.3}]}, "full_layer": {"criterion": "By our own criterion the layer is full once further molecules would each gain over 0.5 eV less than the first, on average. That is the least limit that we use.", "molecules": 7, "per_nm2": 4.7, "count_by_each_method_among_the_listed_coverages": {"r²SCAN+rVV10": 7, "rev-vdW-DF2": 7, "optB88-vdW": 7, "RPBE": 6}}, "values": [{"quantity": "the energy of adding the first molecule", "eV": {"r²SCAN+rVV10": -0.26, "rev-vdW-DF2": 0.07, "optB88-vdW": 0.07, "RPBE": 1.12}, "agreement": "The slab's 3 methods with dispersion disagree on the sign, and span 0.33 eV, or 127% of r²SCAN+rVV10's value. RPBE, without dispersion, has the opposite sign to r²SCAN+rVV10."}, {"quantity": "the mean energy of adding a molecule, up to the full layer", "eV": {"r²SCAN+rVV10": -0.2, "rev-vdW-DF2": 0.02, "optB88-vdW": -0.04, "RPBE": 1.26}, "agreement": "The slab's 3 methods with dispersion lie on both sides of zero, and span 0.22 eV, or 110% of r²SCAN+rVV10's value. RPBE, without dispersion, has the opposite sign to r²SCAN+rVV10."}], "notes": ["On a 3×3 mesh of k-points, r²SCAN+rVV10 moves the first molecule's energy by -0.01 eV (5%).", "On a 3×3 mesh of k-points, r²SCAN+rVV10 moves the full layer's mean energy by -0.01 eV (6%)."], "structure": {"about": "The full layer as r²SCAN+rVV10 relaxed it, in Å, without the hydrogens on carbon. The vacuum lies along +z.", "cell_in_the_plane": [[13.08, 0.0], [-6.54, 11.33]], "molecules": ["C -1.12 4.34 16.13; C -0.61 4.17 14.83; C -1.52 3.66 13.89; S -3.03 3.41 14.74; C -2.44 3.97 16.24", "C -1.77 9.13 16.04; C -1.95 9.52 14.71; C -2.40 8.51 13.84; S -2.57 7.07 14.80; C -2.07 7.81 16.26", "C -5.76 12.41 15.87; C -5.16 12.73 14.63; C -4.80 11.63 13.83; S -5.24 10.19 14.73; C -5.88 11.06 16.06", "C 6.77 7.28 16.06; C 6.94 6.71 14.78; C 5.96 7.06 13.85; S 4.84 8.14 14.65; C 5.67 8.09 16.15", "C 10.11 0.05 16.16; C 10.52 0.02 14.81; C 9.48 -0.07 13.88; S 7.98 -0.09 14.78; C 8.74 0.00 16.30", "C 1.51 7.16 16.18; C 1.24 7.52 14.85; C 1.84 6.72 13.88; S 2.75 5.49 14.73; C 2.33 6.06 16.28", "C 5.26 1.94 16.13; C 4.67 1.90 14.85; C 5.34 2.63 13.87; S 6.72 3.36 14.63; C 6.40 2.70 16.18"], "atoms_of_the_face_that_they_are_bonded_to": "Cu -1.47 5.01 12.23; Cu -1.43 2.54 12.22; Cu 0.70 1.23 12.18; Cu 5.04 3.72 12.20; Cu -5.84 10.04 12.15; Cu 2.88 0.03 12.22; Cu 5.10 1.27 12.20; Cu 7.28 2.48 12.14; Cu -3.60 8.77 12.22; Cu 9.44 1.21 12.24; Cu -1.45 7.57 12.20; Cu 2.89 10.09 12.22; Cu 0.74 6.28 12.21; Cu 2.85 7.52 12.23; Cu 5.05 8.83 12.13; Cu 5.12 6.25 12.22; Cu 7.24 7.54 12.21"}, "notes_on_the_results": {"doubts": ["At 200 °C, with the inhibitor at 100 Pa and what it gives off at 0.1 Pa, this layer's free energy is about 1.5 eV a cell above that of the clean face, by r²SCAN+rVV10 and a lone molecule's thermal terms. So it would fill only with more of the inhibitor, or less of that gas."]}, "run_times": ["search for a layer's packing with the learned potential PET-MAD and D3(BJ), 9 runs (116 to 180 atoms): 311 to 1,000 s each on 32 vCPUs (AMD EPYC, Intel Xeon).", "r²SCAN+rVV10 relaxation, with the learned potential PET-MAD choosing the steps, 3 runs (108 to 156 atoms): 65 to 624 s each on 16 vCPUs (AMD EPYC).", "r²SCAN+rVV10 single point, with a search for lower electronic states, 11 runs (108 to 172 atoms): 774 to 1,605 s each on 16 vCPUs (AMD EPYC).", "anneals by molecular dynamics, and relaxations with a learned potential, and not DFT, 8 runs (116 to 172 atoms): 96 to 151 s each on one shared H100.", "r²SCAN+rVV10 start of a relaxation, with the learned potential PET-MAD choosing the steps, 39 runs (116 to 172 atoms): 116 to 900 s each on 16 vCPUs (AMD EPYC, Intel Xeon).", "r²SCAN+rVV10 relaxation of a molecule in the DFT code, with the learned potential PET-MAD choosing the steps, 2 runs (2 to 9 atoms): 13 to 26 s each on 8 vCPUs (AMD EPYC).", "r²SCAN+rVV10 single point of a molecule in the DFT code, with a search for lower electronic states, 2 runs (2 to 9 atoms): 14 to 45 s each on 8 vCPUs (AMD EPYC).", "search for a layer's weakest molecule with the learned potential PET-MAD and D3(BJ) (164 atoms): 145 s on 16 vCPUs (AMD EPYC).", "rev-vdW-DF2 single point, with a search for lower electronic states, 10 runs (108 to 172 atoms): 336 to 895 s each on 16 vCPUs (AMD EPYC, Intel Xeon).", "optB88-vdW single point, with a search for lower electronic states, 10 runs (108 to 172 atoms): 463 to 739 s each on 16 vCPUs (AMD EPYC, Intel Xeon).", "RPBE single point, with a search for lower electronic states, 10 runs (108 to 172 atoms): 412 to 760 s each on 16 vCPUs (AMD EPYC).", "rev-vdW-DF2 single point of a molecule in the DFT code, with a search for lower electronic states, 2 runs (2 to 9 atoms): 14 to 33 s each on 8 vCPUs (AMD EPYC).", "optB88-vdW single point of a molecule in the DFT code, with a search for lower electronic states, 2 runs (2 to 9 atoms): 14 to 29 s each on 8 vCPUs (AMD EPYC).", "RPBE single point of a molecule in the DFT code, with a search for lower electronic states, 2 runs (2 to 9 atoms): 7 to 15 s each on 8 vCPUs (AMD EPYC).", "r²SCAN+rVV10 single point, with a search for lower electronic states, 3 runs (108 to 164 atoms): 589 to 887 s each on 32 vCPUs (AMD EPYC, Intel Xeon)."]}